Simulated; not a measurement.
{"formula": "C3H3F3LiNO3S", "space_group": "P2_1/c", "property": "electric field gradients and quadrupole couplings", "method": {"name": "r²SCAN+rVV10", "program": "dft", "known_error": "In our tests on 74 crystals, 83 quadrupole couplings of various elements lay typically 10% from the measured ones, and within 25% four times in five, though small ones can be far off."}, "notes": ["The gradients are for atoms at rest. Vzz is the tensor's principal value of largest size. A coupling is the size of eQVzz/h, for the isotope's tabulated quadrupole moment Q (Stone, IAEA, INDC(NDS)-0833, 2021). A site's number counts its element's sites in the structure's order.", "Our tests had no ²H, and no ¹⁴N in a molecule. Where water or a CH₃, NH₃ or NH₄ group turns, a measured coupling is an average, and can be far smaller.", "The remaining notes are on the crystal's structure and ground state.", "The gap in r²SCAN+rVV10 is typically 20 to 30% too narrow, by our tests."], "caution": "Some of these results are doubtful; see the notes after them.", "structure": {"cell": {"a": 5.37, "b": 14.238, "c": 9.164, "beta": 89.57}, "sites": [["Li", "4e", 0.2113, 0.0609, 0.1725], ["C", "4e", 0.2186, 0.7429, 0.5506], ["C", "4e", 0.258, 0.0769, 0.5105], ["C", "4e", 0.2649, 0.1075, 0.66], ["O", "4e", 0.1143, 0.6094, 0.363], ["O", "4e", 0.2592, 0.5658, 0.6059], ["O", "4e", 0.4518, 0.1357, 0.0707], ["N", "4e", 0.2514, 0.0546, 0.3898], ["H", "4e", 0.0957, 0.0854, 0.7169], ["H", "4e", 0.2774, 0.1841, 0.6628], ["H", "4e", 0.4273, 0.078, 0.7141], ["S", "4e", 0.2923, 0.6254, 0.4784], ["F", "4e", -0.0103, 0.7435, 0.6082], ["F", "4e", 0.2295, 0.6927, 0.9444], ["F", "4e", 0.3822, 0.7342, 0.1529]], "relaxed_in": "r²SCAN+rVV10", "starting_structure": "a measured one from the Crystallography Open Database"}, "values": {"sites": {"Li": {"Vzz_1e21_V_per_m2": -0.054, "asymmetry": 0.95, "isotope": "7Li", "quadrupole_coupling_size_MHz": 0.053, "highest_NQR_line_MHz": 0.03}, "C1": {"Vzz_1e21_V_per_m2": -3.59, "asymmetry": 0.04}, "C2": {"Vzz_1e21_V_per_m2": -4.3, "asymmetry": 0.01}, "C3": {"Vzz_1e21_V_per_m2": 2.21, "asymmetry": 0.14}, "O1": {"Vzz_1e21_V_per_m2": 12.1, "asymmetry": 0.31, "isotope": "17O", "quadrupole_coupling_size_MHz": 7.49, "highest_NQR_line_MHz": 2.21}, "O2": {"Vzz_1e21_V_per_m2": 12.2, "asymmetry": 0.27, "isotope": "17O", "quadrupole_coupling_size_MHz": 7.53, "highest_NQR_line_MHz": 2.23}, "O3": {"Vzz_1e21_V_per_m2": 12.2, "asymmetry": 0.29, "isotope": "17O", "quadrupole_coupling_size_MHz": 7.54, "highest_NQR_line_MHz": 2.23}, "N": {"Vzz_1e21_V_per_m2": -6.71, "asymmetry": 0.02, "Vzz_axis": "towards a neighbouring C", "isotope": "14N", "quadrupole_coupling_size_MHz": 3.32, "highest_NQR_line_MHz": 2.51}, "H1": {"Vzz_1e21_V_per_m2": 2.74, "asymmetry": 0.04, "isotope": "2H", "quadrupole_coupling_size_MHz": 0.19, "highest_NQR_line_MHz": 0.144}, "H2": {"Vzz_1e21_V_per_m2": 2.74, "asymmetry": 0.04, "isotope": "2H", "quadrupole_coupling_size_MHz": 0.189, "highest_NQR_line_MHz": 0.144}, "H3": {"Vzz_1e21_V_per_m2": 2.71, "asymmetry": 0.03, "isotope": "2H", "quadrupole_coupling_size_MHz": 0.187, "highest_NQR_line_MHz": 0.142}, "S": {"Vzz_1e21_V_per_m2": 0.98, "asymmetry": 0.85, "isotope": "33S", "quadrupole_coupling_size_MHz": 1.65, "highest_NQR_line_MHz": 0.916}, "F1": {"Vzz_1e21_V_per_m2": 27.5, "asymmetry": 0.01}, "F2": {"Vzz_1e21_V_per_m2": 27.4, "asymmetry": 0.01}, "F3": {"Vzz_1e21_V_per_m2": 27.6, "asymmetry": 0.01}}}, "ground_state": {"method": "r²SCAN+rVV10", "program": "dft", "energy_above_hull_meV_per_atom": 292, "magnetic_order": "none"}, "notes_on_the_results": {"notes": ["Among the atoms of N, Vzz lies along 2 different directions.", "By Löwdin's projections, N's p orbital along the axis of Vzz holds 1.49 electrons, and the two across it 1.17 each on average. These counts move charge from anions to cations, so they compare only between sites with like neighbours, and to about 0.03 electron. In our tests such counts followed large changes of a gradient, but not always those of about 10%.", "Where the asymmetry is near 1, Vzz's sign and axis say little.", "The remaining notes are on the crystal's structure and ground state.", "Its volume ends 8% smaller than in the measured structure from which it began. The calculation leaves out thermal and zero-point expansion."]}, "run_times": {"this_property": ["r²SCAN+rVV10 single point with electric field gradients (60 atoms, 60 k-points): 27 s on 16 vCPUs (AMD EPYC).", "r²SCAN+rVV10 single point (60 atoms, 60 k-points): 39 s on 16 vCPUs (AMD EPYC).", "Together these used 18 vCPU-minutes."]}}